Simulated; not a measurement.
{"formula": "Ba3YRu2O9", "space_group": "P6_3/mmc", "property": "a calculation that gave no result", "of": {"calculation": "the phonons' Boltzmann equation", "settings": {"functional": "r2SCAN", "temperature": 300, "grain": 100}}, "method": {"name": "the phonons' Boltzmann equation, for the crystal as relaxed in r²SCAN", "program": "dft"}, "notes": ["The remaining notes are on the crystal's structure and ground state.", "r²SCAN can choose the wrong magnetic order, or give one to a crystal that really has none."], "caution": "The crystal's structure or ground state is in some doubt; see the notes after the results.", "structure": {"cell": {"a": 5.911, "c": 14.463}, "sites": [["Ba", "2b", 0, 0, 0.25], ["Ba", "4f", "1/3", "2/3", 0.0982], ["Y", "2a", 0, 0, 0], ["Ru", "4f", "1/3", "2/3", 0.6617], ["O", "6h", 0.5111, 0.0222, 0.25], ["O", "12k", 0.1757, 0.3514, 0.5886]], "relaxed_in": "r²SCAN", "starting_structure": "a calculated one from the Materials Project"}, "ground_state": {"method": "r²SCAN", "program": "dft", "energy_above_hull_meV_per_atom": 0, "magnetic_order": "antiferromagnetic"}, "notes_on_the_results": {"notes": ["The conductivity isn't settled, since in 6 of the 22 pairs of displaced supercells the electrons settled with other magnetic moments than the crystal's at rest.", "The remaining notes are on the crystal's structure and ground state.", "Without a U, the gap in r²SCAN of a compound with moments on an open d shell can be several times too narrow.", "The ground state leaves out spin–orbit coupling, which is strong on Ru, and can change or remove the moments, and with them the order and any gap."]}, "run_times": {"this_calculation": ["Drawing of randomly displaced supercells: 2 s on 4 vCPUs (AMD EPYC).", "r²SCAN single point, 48 runs (spin-polarised): from 28 s (90 atoms, 4 k-points) to 7.3 min (150 atoms, 6 k-points) on 16 vCPUs, summing to 74 min.", "Together these used 20 vCPU-hours."]}}